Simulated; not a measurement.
{"formula": "KAgSeF6", "space_group": "P312", "property": "electric field gradients and quadrupole couplings", "method": {"name": "r²SCAN", "program": "dft", "known_error": "In our tests on 74 crystals, 83 quadrupole couplings of various elements lay typically 10% from the measured ones, and within 25% four times in five, though small ones can be far off."}, "notes": ["The gradients are for atoms at rest. Vzz is the tensor's principal value of largest size. A coupling is the size of eQVzz/h, for the isotope's tabulated quadrupole moment Q (Stone, IAEA, INDC(NDS)-0833, 2021).", "The remaining notes are on the crystal's structure and ground state.", "r²SCAN puts Cu's and Ag's filled d levels too high, so such a compound's gap is typically 1 to 2 eV too narrow, and can close."], "structure": {"cell": {"a": 5.989, "c": 5.153}, "sites": [["K", "1a", 0, 0, 0], ["Ag", "1d", "1/3", "2/3", 0.5], ["Se", "1f", "2/3", "1/3", 0.5], ["F", "6l", 0.399, 0.0602, 0.7104]], "relaxed_in": "r²SCAN", "starting_structure": "a calculated one from the Alexandria database"}, "values": {"sites": {"K": {"Vzz_1e21_V_per_m2": 0.32, "asymmetry": 0.0, "Vzz_axis": "along c", "isotope": "39K", "quadrupole_coupling_size_MHz": 0.468, "highest_NQR_line_MHz": 0.234}, "Ag": {"Vzz_1e21_V_per_m2": 5.44, "asymmetry": 0.0}, "Se": {"Vzz_1e21_V_per_m2": -0.6, "asymmetry": 0.0}, "F": {"Vzz_1e21_V_per_m2": 12.7, "asymmetry": 0.28}}}, "ground_state": {"method": "r²SCAN", "program": "dft", "energy_above_hull_meV_per_atom": 101, "magnetic_order": "none"}, "run_times": {"this_property": ["r²SCAN single point with electric field gradients (9 atoms, 7×7×7 k-mesh): 19 s on 4 vCPUs (Intel Xeon)."]}}